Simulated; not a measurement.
{"material": "Ca(111) on ZnO(10−10) (wurtzite structure)", "family": "metal films on ceramics with which they would react", "design": {"metal": "Ca(111)", "substrate": "ZnO(10-10)"}, "interface": "Ca(111) on ZnO(10−10) (wurtzite structure)", "metal_structure": "fcc", "model": "A clean film on a clean face, at 0 K. It is strained to a common cell with at least six of its atoms to a layer, and never to a smaller one or a multiple of that, even where the two lattices match, so it usually meets the face at many different sites. The work of adhesion is the work to part them, or twice the metal's surface energy if that is less. The contact angle follows from it by the Young–Dupré equation.", "method": "r²SCAN+rVV10 with PAW at 450 eV, in the DFT code. The learned potential PET-MAD searched for the face's reconstruction and the film's placing, and DFT relaxed the lowest that it found, with the ceramic's lower half held and the film's outer layers rigid. There is no dipole correction. Each material's crystal and surface energy, and an insulator's band edges, were calculated once beforehand, and aren't among this design's timed runs.", "check_against_measurements": {"summary": "This method failed its check. On 45 pairs that would react, changes in the work of adhesion were 1.3 J/m² from those of liquid drops, mostly read at second hand, where 0.45 was allowed and predicting none gives 0.94. Under half of the large changes had the right sign. The drops' works were divided by 0.78, for temperature. A real drop lies on the products of its reaction, while this film lies on the unreacted crystal. The angle was not scored, and the height and any barrier are unchecked.", "properties": {}}, "warnings": ["A barrier below about 1 eV may be no barrier at all, since r²SCAN's Fermi level stops near its own conduction edge, which lies up to 0.8 eV below HSE06's."], "caution": "Some of these results are doubtful; see the notes after them.", "work_of_adhesion_J_per_m2": 1.12, "work_to_part_J_per_m2": 1.86, "work_to_part_before_sides_relax_J_per_m2": 3.51, "work_to_part_by_PET_MAD_J_per_m2": 1.61, "given_back_as_sides_relax_J_per_m2": {"film": 0.29, "ceramic": 1.36}, "contact_angle_degrees": 0, "metal_surface_energy_J_per_m2": 0.56, "ceramic_surface_energy_mean_of_both_faces_J_per_m2": 1.3, "first_layer_above_highest_ceramic_atom_angstrom": 1.53, "first_layer_to_nearest_ceramic_atom": {"Ca–Zn": {"least_angstrom": 2.78, "mean_angstrom": 2.88, "film_atoms": 10, "film_atoms_near_the_least": 10, "near_means_within_angstrom": 0.35}, "Ca–O": {"least_angstrom": 2.16, "mean_angstrom": 2.56, "film_atoms": 10, "film_atoms_near_the_least": 8, "near_means_within_angstrom": 0.35}}, "in_the_top_angstrom_of_a_cell_of_the_bare_face": "2 O and 2 Zn", "area_angstrom2": 134.1, "film_principal_strains": [0.0322, -0.0257], "angle_as_laid_between_film_shortest_in_plane_bond_and_face_shortest_repeat_degrees": 7.6, "k_mesh": [3, 2, 1], "electron_barrier_with_HSE06_edges_eV": -0.71, "ceramic_HSE06_gap_on_its_mesh_eV": 2.56, "barrier_range_over_the_middle_atoms_eV": 0.93, "barrier_definition": "The bulk's HSE06 conduction edge, lined up on the electrostatic potential at the slab's middle atoms, less the slab's r²SCAN+rVV10 Fermi level. The range is the span of those atoms' line-ups. That span is between single sites of a thin, relaxed slab, and isn't the mean's error. In 173 test designs the innermost atoms alone moved the mean by at most about 0.25 eV.", "bulk_HSE06_and_r2SCAN_edges_seconds_on_16_CPUs": 14, "structure_relaxed_by_PET_MAD": {"cell_angstrom": [[0.0, 10.391, 0.0], [-12.901, -5.195, 0.0], [0.0, 0.0, 29.357]], "elements": ["Zn", "Zn", "Zn", "Zn", "Zn", "Zn", "Zn", "Zn", "O", "O", "O", "O", "O", "O", "O", "O", "Zn", "Zn", "Zn", "Zn", "Zn", "Zn", "Zn", "Zn", "O", "O", "O", "O", "O", "O", "O", "O", "Zn", "Zn", "Zn", "Zn", "Zn", "Zn", "Zn", "Zn", "O", "O", "O", "O", "O", "O", "O", "O", "Zn", "Zn", "Zn", "Zn", "Zn", "Zn", "Zn", "Zn", "O", "O", "O", "O", "O", "O", "O", "O", "Zn", "Zn", "Zn", "Zn", "Zn", "Zn", "Zn", "Zn", "O", "O", "O", "O", "O", "O", "O", "O", "Zn", "Zn", "Zn", "Zn", "Zn", "Zn", "Zn", "Zn", "O", "O", "O", "O", "O", "O", "O", "O", "Ca", "Ca", "Ca", "Ca", "Ca", "Ca", "Ca", "Ca", "Ca", "Ca", "Ca", "Ca", "Ca", "Ca", "Ca", "Ca", "Ca", "Ca", "Ca", "Ca", "Ca", "Ca", "Ca", "Ca", "Ca", "Ca", "Ca", "Ca", "Ca", "Ca", "Ca", "Ca", "Ca", "Ca", "Ca", "Ca", "Ca", "Ca", "Ca", "Ca"], "positions_angstrom": [[-6.453, 0.166, 5.77], [-6.453, 5.362, 5.77], [-3.228, 0.166, 5.77], [-3.228, 5.362, 5.77], [-0.003, 0.166, 5.77], [-0.003, 5.362, 5.77], [-9.678, 5.362, 5.77], [-9.678, 0.166, 5.77], [-6.45, 1.986, 5.5], [-6.45, 7.181, 5.5], [-3.225, 1.986, 5.5], [-3.225, 7.181, 5.5], [-12.9, -3.21, 5.5], [-12.9, 1.986, 5.5], [-9.675, -3.21, 5.5], [-9.675, 1.986, 5.5], [-8.062, 2.583, 6.318], [-8.062, -2.612, 6.318], [-4.837, 2.583, 6.318], [-4.837, 7.779, 6.318], [-1.612, 2.583, 6.318], [-1.612, 7.779, 6.318], [-11.287, -2.612, 6.318], [-11.287, 2.583, 6.318], [-8.066, 4.55, 6.381], [-8.066, -0.645, 6.381], [-4.84, 4.55, 6.381], [-4.84, -0.645, 6.381], [-1.615, 4.55, 6.381], [-1.615, -0.645, 6.381], [-11.291, -0.645, 6.381], [-11.291, 4.55, 6.381], [-8.063, 0.002, 8.28], [-8.063, 5.197, 8.28], [-4.838, 0.002, 8.28], [-4.838, 5.197, 8.28], [-1.613, 0.002, 8.28], [-1.613, 5.197, 8.28], [-11.288, 5.197, 8.28], [-11.288, 0.002, 8.28], [-8.063, 1.973, 8.28], [-8.063, -3.222, 8.28], [-4.838, 1.973, 8.28], [-4.838, 7.169, 8.28], [-1.613, 1.973, 8.28], [-1.613, 7.169, 8.28], [-11.288, -3.222, 8.28], [-11.288, 1.973, 8.28], [-6.404, 2.524, 9.127], [-6.45, -2.551, 9.204], [-3.223, 2.581, 9.256], [-3.215, 7.739, 9.224], [-0.002, 2.653, 9.123], [-0.014, 7.728, 9.226], [-9.674, -2.555, 9.186], [-9.724, 2.503, 9.135], [-6.507, 4.542, 9.276], [-6.456, -0.556, 9.283], [-3.237, 4.572, 9.243], [-3.233, -0.652, 9.186], [0.016, 4.622, 9.244], [0.007, 9.717, 9.168], [-9.655, -0.568, 9.261], [-9.648, 4.524, 9.263], [-6.443, 0.06, 11.134], [-6.347, 5.482, 10.986], [-3.273, -0.13, 11.018], [-3.141, 5.278, 11.113], [-0.11, 10.349, 10.966], [0.108, 5.272, 11.13], [-9.945, 5.402, 10.963], [-9.607, 0.062, 11.107], [-6.603, 2.099, 11.125], [-6.446, 7.396, 11.156], [-3.377, 1.912, 11.199], [-3.048, 7.271, 11.137], [-0.045, 1.923, 10.947], [0.194, 7.261, 11.131], [-9.739, -3.083, 11.111], [-9.509, 2.099, 11.131], [-8.059, 3.431, 10.804], [-8.121, -3.028, 12.33], [-5.01, 2.788, 12.186], [-4.631, 7.673, 12.286], [-1.629, 2.539, 11.906], [-1.39, 7.746, 12.305], [-11.483, -2.624, 12.087], [-11.118, 2.72, 12.19], [-8.152, 4.815, 12.13], [-8.06, -0.231, 12.495], [-4.856, 4.759, 11.972], [-4.877, -0.496, 12.252], [-1.54, 4.528, 11.958], [-1.681, -0.411, 12.203], [-11.196, -0.602, 12.096], [-11.373, 4.81, 12.191], [-9.953, 9.372, 13.887], [-9.637, 5.188, 13.847], [-7.994, 12.317, 13.145], [-13.062, 5.35, 13.792], [-12.054, 12.4, 14.866], [-16.455, 6.039, 13.624], [-15.835, 2.551, 14.851], [-14.182, 9.543, 14.105], [-19.331, 3.986, 13.867], [-18.543, 10.406, 13.985], [-9.634, 10.949, 17.434], [-8.371, 7.308, 17.069], [-7.204, 14.008, 17.325], [-12.224, 7.9, 17.199], [-10.989, 4.267, 17.546], [-16.221, 8.384, 17.299], [-14.756, 4.778, 17.498], [-13.734, 11.393, 17.716], [-18.617, 5.222, 17.385], [-17.624, 1.54, 17.671], [-9.146, 13.108, 20.653], [-7.856, 9.471, 20.653], [-6.566, 5.834, 20.653], [-11.727, 9.99, 20.653], [-10.437, 6.354, 20.653], [-15.597, 10.51, 20.653], [-14.307, 6.873, 20.653], [-13.017, 3.236, 20.653], [-18.177, 7.393, 20.653], [-16.887, 3.756, 20.653], [-10.006, 8.605, 23.857], [-8.716, 4.968, 23.857], [-7.426, 11.722, 23.857], [-12.587, 5.488, 23.857], [-11.297, 12.242, 23.857], [-16.457, 6.007, 23.857], [-15.167, 2.37, 23.857], [-13.877, 9.124, 23.857], [-19.037, 2.89, 23.857], [-17.747, 9.644, 23.857]]}, "structure_relaxed_by_DFT": {"cell_angstrom": [[0.0, 10.391, 0.0], [-12.901, -5.195, 0.0], [0.0, 0.0, 29.357]], "elements": ["Zn", "Zn", "Zn", "Zn", "Zn", "Zn", "Zn", "Zn", "O", "O", "O", "O", "O", "O", "O", "O", "Zn", "Zn", "Zn", "Zn", "Zn", "Zn", "Zn", "Zn", "O", "O", "O", "O", "O", "O", "O", "O", "Zn", "Zn", "Zn", "Zn", "Zn", "Zn", "Zn", "Zn", "O", "O", "O", "O", "O", "O", "O", "O", "Zn", "Zn", "Zn", "Zn", "Zn", "Zn", "Zn", "Zn", "O", "O", "O", "O", "O", "O", "O", "O", "Zn", "Zn", "Zn", "Zn", "Zn", "Zn", "Zn", "Zn", "O", "O", "O", "O", "O", "O", "O", "O", "Zn", "Zn", "Zn", "Zn", "Zn", "Zn", "Zn", "Zn", "O", "O", "O", "O", "O", "O", "O", "O", "Ca", "Ca", "Ca", "Ca", "Ca", "Ca", "Ca", "Ca", "Ca", "Ca", "Ca", "Ca", "Ca", "Ca", "Ca", "Ca", "Ca", "Ca", "Ca", "Ca", "Ca", "Ca", "Ca", "Ca", "Ca", "Ca", "Ca", "Ca", "Ca", "Ca", "Ca", "Ca", "Ca", "Ca", "Ca", "Ca", "Ca", "Ca", "Ca", "Ca"], "positions_angstrom": [[-6.453, 0.166, 5.77], [-6.453, 5.362, 5.77], [-3.228, 0.166, 5.77], [-3.228, 5.362, 5.77], [-0.003, 0.166, 5.77], [-0.003, 5.362, 5.77], [-9.678, 5.362, 5.77], [-9.678, 0.166, 5.77], [-6.45, 1.986, 5.5], [-6.45, 7.181, 5.5], [-3.225, 1.986, 5.5], [-3.225, 7.181, 5.5], [-12.9, -3.21, 5.5], [-12.9, 1.986, 5.5], [-9.675, -3.21, 5.5], [-9.675, 1.986, 5.5], [-8.062, 2.583, 6.318], [-8.062, -2.612, 6.318], [-4.837, 2.583, 6.318], [-4.837, 7.779, 6.318], [-1.612, 2.583, 6.318], [-1.612, 7.779, 6.318], [-11.287, -2.612, 6.318], [-11.287, 2.583, 6.318], [-8.066, 4.55, 6.381], [-8.066, -0.645, 6.381], [-4.84, 4.55, 6.381], [-4.84, -0.645, 6.381], [-1.615, 4.55, 6.381], [-1.615, -0.645, 6.381], [-11.291, -0.645, 6.381], [-11.291, 4.55, 6.381], [-8.063, 0.002, 8.28], [-8.063, 5.197, 8.28], [-4.838, 0.002, 8.28], [-4.838, 5.197, 8.28], [-1.613, 0.002, 8.28], [-1.613, 5.197, 8.28], [-11.288, 5.197, 8.28], [-11.288, 0.002, 8.28], [-8.063, 1.973, 8.28], [-8.063, -3.222, 8.28], [-4.838, 1.973, 8.28], [-4.838, 7.169, 8.28], [-1.613, 1.973, 8.28], [-1.613, 7.169, 8.28], [-11.288, -3.222, 8.28], [-11.288, 1.973, 8.28], [-6.398, 2.52, 9.129], [-6.451, -2.549, 9.218], [-3.221, 2.578, 9.264], [-3.214, 7.738, 9.231], [0.002, 2.643, 9.151], [-0.016, 7.725, 9.236], [-9.673, -2.558, 9.199], [-9.73, 2.498, 9.132], [-6.513, 4.542, 9.285], [-6.455, -0.549, 9.28], [-3.237, 4.568, 9.232], [-3.232, -0.65, 9.181], [0.016, 4.616, 9.23], [0.004, 9.716, 9.165], [-9.655, -0.569, 9.25], [-9.649, 4.522, 9.258], [-6.443, 0.076, 11.129], [-6.348, 5.49, 11.003], [-3.269, -0.138, 11.02], [-3.13, 5.281, 11.11], [-0.112, 10.322, 10.975], [0.126, 5.269, 11.124], [-9.966, 5.397, 10.957], [-9.605, 0.064, 11.095], [-6.593, 2.117, 11.125], [-6.427, 7.404, 11.156], [-3.378, 1.911, 11.185], [-3.016, 7.27, 11.127], [-0.033, 1.902, 10.966], [0.207, 7.259, 11.122], [-9.732, -3.099, 11.098], [-9.498, 2.099, 11.099], [-8.058, 3.433, 10.768], [-8.118, -3.061, 12.328], [-4.98, 2.778, 12.156], [-4.586, 7.645, 12.293], [-1.627, 2.516, 11.93], [-1.349, 7.703, 12.359], [-11.474, -2.653, 12.133], [-11.101, 2.67, 12.223], [-8.156, 4.824, 12.079], [-8.044, -0.21, 12.452], [-4.85, 4.735, 11.957], [-4.872, -0.493, 12.226], [-1.526, 4.51, 11.923], [-1.682, -0.38, 12.212], [-11.178, -0.626, 12.07], [-11.372, 4.785, 12.188], [-9.92, 9.389, 13.853], [-9.628, 5.202, 13.818], [-8.008, 12.328, 13.107], [-13.052, 5.426, 13.776], [-12.045, 12.467, 14.91], [-16.448, 5.991, 13.627], [-15.829, 2.54, 14.868], [-14.151, 9.614, 14.065], [-19.331, 3.951, 13.808], [-18.507, 10.404, 13.975], [-9.666, 10.943, 17.445], [-8.376, 7.304, 17.04], [-7.233, 13.99, 17.275], [-12.242, 7.895, 17.05], [-10.992, 4.304, 17.56], [-16.236, 8.371, 17.204], [-14.77, 4.789, 17.484], [-13.747, 11.368, 17.713], [-18.639, 5.196, 17.359], [-17.624, 1.501, 17.662], [-9.153, 13.104, 20.619], [-7.863, 9.467, 20.619], [-6.573, 5.83, 20.619], [-11.733, 9.986, 20.619], [-10.443, 6.35, 20.619], [-15.603, 10.506, 20.619], [-14.313, 6.869, 20.619], [-13.023, 3.232, 20.619], [-18.183, 7.389, 20.619], [-16.893, 3.752, 20.619], [-10.013, 8.601, 23.822], [-8.723, 4.964, 23.822], [-7.433, 11.718, 23.822], [-12.593, 5.484, 23.822], [-11.303, 12.238, 23.822], [-16.463, 6.003, 23.822], [-15.173, 2.366, 23.822], [-13.883, 9.12, 23.822], [-19.043, 2.886, 23.822], [-17.753, 9.64, 23.822]]}, "work_of_adhesion_is_capped": "The calculated work to part is larger than the metal's own work of cohesion, so the work of adhesion is the latter. The work to part is the interface's, and a margin of under about 0.1 J/m² doesn't settle which would break first.", "notes_on_the_results": {"known_limit": "The size of a negative barrier is unsure. Such a value says only that this method finds no barrier, with r²SCAN+rVV10's Fermi level above even HSE06's bulk conduction edge. Electrons can then enter the ceramic and bend its bands over 1 to 3 nm, so the value depends on the depth at which it's read, which here is the middle of a thin slab. On TiO₂ and titanates, and less so on NaTaO₃ and WO₃, a negative value may come more from the line-up than from bending, as it depends on which atoms place the edge. Which atoms place the edge correctly wasn't established.", "warnings": ["The ceramic's top, from which the height is taken, is at its highest O, and 0.50 Å above the bare face's. Of the atoms in its outer 1 Å, 8 of 16 O have risen by 0.11 to 0.50 Å, 7 of 16 Zn have risen by 0.27 to 0.70 Å and 5 of 16 Zn have sunk by 0.12 to 0.89 Å. The rest have kept their heights within 0.1 Å.", "By PET-MAD's energies of known phases, these two would react, by 1.08 eV an atom. This is their contact before any new phase has grown."]}, "run_times": ["search of a film's placings with PET-MAD (136 atoms): 106 s on 16 vCPUs (Intel Xeon).", "r²SCAN+rVV10 relaxation of a slab, 5 runs (40 to 136 atoms): 22 to 886 s each on 16 vCPUs (Intel Xeon).", "r²SCAN+rVV10 levels of a slab (136 atoms): 167 s on 16 vCPUs (Intel Xeon)."]}